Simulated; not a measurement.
{"formula": "ScMn2Al5", "space_group": "I4/mmm", "property": "magnetic ground state among collinear orders", "method": {"name": "r²SCAN", "program": "dft", "known_error": "On metals of V to Ni other than oxides and halides in our tests, it told rightly whether a magnet has a net moment or is an antiferromagnet in 82 of 96, made strong magnets' net moments 14% too large on average, and gave moments to 13 of 22 that have no magnetic order. Its competing phases and elements may have used any of our builds. Put on one zero, their energies agreed within 0.13 meV per atom in nine of ten, but about one magnetic run in fifty ended in another state."}, "notes": ["The moments are spins alone, and a site's is that within a sphere whose radius is about 0.4 of its atom's shortest bond.", "A label such as Al2 counts that element's sites, in the structure's order.", "Plain r²SCAN's moments in the antiferromagnetic metals that we tested were about right where the measured ones are large, but 1 to 2 μB too high where those are about 2 μB or less. Plain r²SCAN also gives moments, small or large, to many metals that have no magnetic order."], "caution": "Some of these results are doubtful; see the notes after them.", "values": {"magnetic_order": "antiferromagnetic", "kind_of_order_is_decided_in_this_method": true, "net_moment_μB_per_formula_unit": 0.0, "site_moments_μB": {"Mn": [3.09, -3.09], "Al2": [0.07, -0.07]}, "list_of_orders": [{"order": "the ground state's order (spins opposed in none of the Mn–Mn pairs at 2.83 Å, none at 3.98 Å and all at 7.57 Å)", "energy_meV_per_magnetic_atom": -13.0}, {"order": "parallel spins", "energy_meV_per_magnetic_atom": 0}, {"order": "spins opposed in 1/4 of the Mn–Mn pairs at 2.83 Å, half at 3.98 Å and none at 7.57 Å", "energy_meV_per_magnetic_atom": 68}, {"order": "spins opposed in half of the Mn–Mn pairs at 2.83 Å, half at 3.98 Å and all at 7.57 Å", "energy_meV_per_magnetic_atom": 123}, {"order": "spins opposed in all of the Mn–Mn pairs at 2.83 Å, none at 3.98 Å and none at 7.57 Å", "energy_meV_per_magnetic_atom": 242}]}, "structure": {"cell": {"a": 3.977, "c": 15.648}, "sites": [["Sc", "2a", 0, 0, 0], ["Mn", "4e", 0, 0, 0.2425], ["Al", "2b", 0, 0, 0.5], ["Al", "8g", 0, 0.5, 0.1369]], "relaxed_in": "r²SCAN", "starting_structure": "a calculated one from the Alexandria database"}, "ground_state": {"method": "r²SCAN", "program": "dft", "energy_above_hull_meV_per_atom": 15}, "notes_on_the_results": {"notes": ["By their coarse meshes of k-points, the list's energies can be several meV off.", "Spins are parallel out to 6.29 Å, and opposed in all of the Mn–Mn pairs at 7.59 Å and in none at 7.95 Å. The spins form alternating (001) layers, 7.8 Å apart.", "This is the lowest state found from ten collinear starts. The list's distances and energies, per Mn, are from rougher runs with fewer k-points, on the structure relaxed from parallel spins. With the two compared states relaxed and with the full k-points, this state lies 12.5 meV per Mn below parallel spins. The list leaves out further states, from +128 up."]}}